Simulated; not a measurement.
{"material": "Zr on 6H-SiC(000-1)", "family": "contacts to silicon carbide", "design": {"semiconductor": "6H-SiC", "face": "(000-1)", "contact": "Zr"}, "name": "Zr on 6H-SiC(000-1)", "semiconductor": "6H-SiC", "semiconductor_face": "(000-1)", "contact": "Zr", "contact_structure": "hcp", "contact_space_group": "P6_3/mmc", "spin": "none, so any magnetic order is left out", "terminating_element": null, "segregated_element": null, "method": "Periodic cells of alternating semiconductor and contact, each with two interfaces and its own orientation of the contact, which takes the strain. The learned potential PET-MAD chose each cell's endings and arrangement. Our DFT code then relaxed all but the semiconductor's middle in r²SCAN (PAW, 480 eV). A barrier joins r²SCAN's Fermi level to the bulk's HSE06 band edges through the electrostatic potential in that middle, with spin–orbit coupling in the valence edge. It is the named face's, and the interface energy is the mean of that face's and the opposite one's. The interface energy is against the bulk semiconductor and the strained contact, whose strain energy is the learned potential's, at the chemical potentials given, which are in the middle of any range that is left free, and against the pure element for any added atoms. That with no reservoir has each cell at the potentials that favour it least, of those that the two crystals allow. A relaxation has settled once its forces are under 0.12 eV/Å and the next step promises under 0.03 eV, or once they are under 0.35 eV/Å and two steps have gained under 0.03 eV.", "check_against_measurements": {"summary": "This method failed its comparison with measurements on such contacts. Against 8 published barriers of cleanly laid or reacted contacts on bare 6H-SiC, it was 0.39 eV off (root mean square), and 0.18 eV too high on average. Seven more, on oxygen-covered 3C-SiC, were 0.71 eV too low. Over all 15, the difference between two contacts was 0.51 eV off, which is worse than the 0.41 eV of predicting none, and had the right sign in only 12 of 23 pairs that differ by 0.2 eV or more. Most compounds, and interface energies, are unchecked. The calculated gaps are 0.11 to 0.14 eV under the measured ones in Hara's thesis (Kyoto University). So these values are this method's, and aren't known to be a real contact's.", "properties": {}}, "notes": ["on this polar face the barrier is rough, as the potential's slope in the semiconductor's middle is followed in a straight line to the face", "every interface is clean and at 0 K; the search lets the outer 3 to 4 Å of each crystal mix, which for a reactive metal can take up most or all of the contact, as that may be only 11 Å thick", "the search is short and can miss the lowest arrangement, and the barriers have no image lowering or band bending", "the k-mesh is shifted to leave out the zone's centre, so states at a band's very edge aren't sampled; a negative barrier means that the Fermi level lies in the band, and its size is rough", "VASP supplied the band edges' small steps from the k-mesh to the true extrema, and the spin–orbit shift", "the search could add or remove outer atoms, so the element that meets the contact needn't be the one that usually ends this face"], "caution": "Some of these results are doubtful; see the notes after them.", "electron_barrier_eV": 0.77, "hole_barrier_eV": 2.14, "hse06_band_gap_eV": 2.91, "interface_energy_J_per_m2": -1.76, "interface_energy_with_no_reservoir_J_per_m2": -1.32, "values_are": "means over the cells", "cells_without_a_result": 0, "barrier_standard_error_eV": 0.27, "barrier_standard_error_is": "from the 0.27 eV by which such a contact's cells usually scatter", "chemical_potentials_against_the_elements_eV": {"Si": -0.36, "C": -0.36, "Zr": 0.0}, "cells": [{"contact_face": "(10-10)", "contact_strains_percent": [3.4, -5.2], "area_angstrom2": 32.8, "formula": "C37Si32Zr20", "electron_barrier_eV": 0.77, "hole_barrier_eV": 2.14, "interface_energy_J_per_m2": -1.76, "rough_electron_barrier_at_the_opposite_face_eV": 0.81, "k_mesh": [6, 6, 1], "largest_force_eV_per_angstrom": 0.109, "relaxation_settled": true, "thickest_mixed_layer_angstrom": 1.4, "contact_atoms": 20, "contact_atoms_over_3.6_angstrom_from_the_semiconductors": 5, "structure_from_the_learned_potential": {"lattice_angstrom": [[6.153, 0.0, 0.0], [3.077, 5.329, 0.0], [3.085, -0.019, 33.312]], "species": ["Zr", "Zr", "C", "C", "C", "C", "Zr", "Zr", "Zr", "Zr", "Si", "Si", "Si", "Si", "C", "C", "C", "C", "Si", "Si", "Si", "Si", "C", "C", "C", "C", "Si", "Si", "Si", "Si", "C", "C", "C", "C", "Si", "Si", "Si", "Si", "C", "C", "C", "C", "Si", "Si", "Si", "Si", "C", "C", "C", "C", "Si", "Si", "Si", "Si", "C", "C", "C", "C", "Si", "Si", "Si", "Si", "C", "C", "C", "C", "Si", "Si", "Si", "Si", "C", "C", "C", "C", "Zr", "Zr", "Zr", "Zr", "C", "Zr", "Zr", "Zr", "Zr", "Zr", "Zr", "Zr", "Zr", "Zr", "Zr"], "cartesian_positions_angstrom": [[6.154, 3.558, -12.73], [1.538, 0.893, -12.729], [3.077, 1.779, -11.417], [7.693, 4.444, -11.416], [4.616, 4.444, -11.418], [6.155, 1.779, -11.418], [3.078, 0.004, -10.042], [1.54, 2.668, -10.042], [4.616, 2.668, -10.042], [9.231, 5.333, -10.042], [6.154, 3.554, -7.86], [1.539, 0.89, -7.86], [4.615, 0.89, -7.86], [3.077, 3.554, -7.86], [3.078, 5.331, -7.259], [4.616, 2.667, -7.259], [7.692, 2.667, -7.259], [6.154, 5.331, -7.259], [0.002, 0.002, -5.35], [1.54, 2.666, -5.35], [6.155, 5.331, -5.35], [4.617, 2.666, -5.35], [4.616, 0.889, -4.73], [6.154, 3.554, -4.73], [1.54, 0.89, -4.73], [3.078, 3.554, -4.73], [4.615, 0.888, -2.831], [6.153, 3.553, -2.831], [1.538, 0.888, -2.831], [3.077, 3.553, -2.831], [3.077, 1.776, -2.204], [4.615, 4.441, -2.204], [6.153, 1.776, -2.204], [7.692, 4.441, -2.204], [3.077, 1.776, -0.317], [4.615, 4.441, -0.317], [6.153, 1.776, -0.317], [7.692, 4.441, -0.317], [0.0, 0.0, 0.307], [1.538, 2.664, 0.307], [6.153, 5.329, 0.307], [4.615, 2.664, 0.307], [0.0, 0.0, 2.2], [1.538, 2.664, 2.2], [6.153, 5.329, 2.2], [4.615, 2.664, 2.2], [3.077, 1.776, 2.831], [4.615, 4.441, 2.831], [6.153, 1.776, 2.831], [7.692, 4.441, 2.831], [3.077, 1.774, 4.716], [4.615, 4.439, 4.715], [6.153, 1.774, 4.716], [7.692, 4.439, 4.716], [4.615, 0.886, 5.35], [6.153, 3.551, 5.348], [1.538, 0.886, 5.348], [3.077, 3.55, 5.348], [3.077, 3.55, 7.225], [1.538, 0.884, 7.225], [6.152, 3.549, 7.225], [4.615, 0.886, 7.229], [1.538, 2.661, 7.855], [3.074, -0.004, 7.856], [4.615, 2.664, 7.857], [0.002, -0.004, 7.857], [1.539, 2.662, 9.74], [4.616, 2.66, 9.743], [3.079, -0.002, 9.743], [9.228, 5.327, 9.743], [6.157, 3.547, 10.393], [1.539, 0.889, 10.393], [4.615, 0.884, 10.372], [3.074, 3.547, 10.393], [4.616, 4.438, 12.158], [6.168, 1.777, 12.171], [7.692, 4.418, 12.17], [3.066, 1.778, 12.17], [7.695, 2.653, 13.59], [6.156, 3.535, 14.967], [1.541, 0.882, 14.968], [4.617, 0.868, 15.012], [3.079, 3.536, 14.968], [4.619, 4.439, 17.744], [6.15, 1.769, 17.703], [3.081, 1.772, 17.702], [7.694, 4.436, 17.702], [1.546, 0.875, 20.583], [6.162, 3.539, 20.583]]}, "structure_relaxed_in_r2scan": {"lattice_angstrom": [[6.153, 0.0, 0.0], [3.077, 5.329, 0.0], [3.087, -0.009, 33.337]], "species": ["Zr", "Zr", "C", "C", "C", "C", "Zr", "Zr", "Zr", "Zr", "Si", "Si", "Si", "Si", "C", "C", "C", "C", "Si", "Si", "Si", "Si", "C", "C", "C", "C", "Si", "Si", "Si", "Si", "C", "C", "C", "C", "Si", "Si", "Si", "Si", "C", "C", "C", "C", "Si", "Si", "Si", "Si", "C", "C", "C", "C", "Si", "Si", "Si", "Si", "C", "C", "C", "C", "Si", "Si", "Si", "Si", "C", "C", "C", "C", "Si", "Si", "Si", "Si", "C", "C", "C", "C", "Zr", "Zr", "Zr", "Zr", "C", "Zr", "Zr", "Zr", "Zr", "Zr", "Zr", "Zr", "Zr", "Zr", "Zr"], "cartesian_positions_angstrom": [[6.156, 3.555, -12.815], [1.538, 0.889, -12.803], [3.076, 1.777, -11.49], [7.692, 4.442, -11.494], [4.615, 4.442, -11.492], [6.154, 1.777, -11.492], [3.077, 0.0, -10.118], [1.538, 2.666, -10.118], [4.616, 2.666, -10.121], [9.228, 5.329, -10.117], [6.153, 3.553, -7.877], [1.539, 0.889, -7.876], [4.615, 0.889, -7.876], [3.077, 3.553, -7.876], [3.077, 5.33, -7.241], [4.615, 2.665, -7.239], [7.692, 2.665, -7.24], [6.153, 5.33, -7.24], [0.0, 0.0, -5.35], [1.538, 2.665, -5.35], [6.153, 5.329, -5.35], [4.615, 2.665, -5.349], [4.615, 0.888, -4.72], [6.153, 3.553, -4.72], [1.538, 0.889, -4.72], [3.077, 3.553, -4.72], [4.615, 0.888, -2.831], [6.153, 3.553, -2.831], [1.538, 0.888, -2.831], [3.077, 3.553, -2.831], [3.077, 1.776, -2.204], [4.615, 4.441, -2.204], [6.153, 1.776, -2.204], [7.692, 4.441, -2.204], [3.077, 1.776, -0.317], [4.615, 4.441, -0.317], [6.153, 1.776, -0.317], [7.692, 4.441, -0.317], [0.0, 0.0, 0.307], [1.538, 2.664, 0.307], [6.153, 5.329, 0.307], [4.615, 2.664, 0.307], [0.0, 0.0, 2.2], [1.538, 2.664, 2.2], [6.153, 5.329, 2.2], [4.615, 2.664, 2.2], [3.077, 1.776, 2.831], [4.615, 4.441, 2.831], [6.153, 1.776, 2.831], [7.692, 4.441, 2.831], [3.077, 1.775, 4.719], [4.616, 4.44, 4.718], [6.154, 1.775, 4.719], [7.692, 4.44, 4.719], [4.616, 0.887, 5.349], [6.154, 3.552, 5.348], [1.539, 0.886, 5.348], [3.078, 3.552, 5.348], [3.077, 3.552, 7.236], [1.538, 0.886, 7.235], [6.153, 3.552, 7.235], [4.615, 0.887, 7.237], [1.538, 2.663, 7.853], [3.077, -0.002, 7.861], [4.615, 2.663, 7.861], [0.0, -0.001, 7.861], [1.539, 2.662, 9.741], [4.616, 2.66, 9.756], [3.079, -0.001, 9.756], [9.229, 5.327, 9.756], [6.161, 3.546, 10.397], [1.539, 0.894, 10.397], [4.616, 0.886, 10.401], [3.071, 3.547, 10.396], [4.622, 4.441, 12.144], [6.157, 1.775, 12.179], [7.694, 4.435, 12.177], [3.076, 1.776, 12.176], [7.694, 2.662, 13.586], [6.143, 3.563, 14.916], [1.547, 0.868, 14.915], [4.616, 0.884, 15.032], [3.105, 3.564, 14.904], [4.611, 4.435, 17.658], [6.154, 1.773, 17.642], [3.062, 1.778, 17.64], [7.69, 4.421, 17.64], [1.548, 0.883, 20.523], [6.165, 3.543, 20.523]]}}], "notes_on_the_results": {"notes": ["a negative interface energy may mean that the two crystals gain by reacting, or may come from where a free chemical potential was put in its range. The barrier is that of the arrangements found, and another search could give a different one", "the search could add or remove atoms at the chemical potentials given, as if from a reservoir, and the interface energy includes what that gained; had the two crystals been their only source, with pure elements left over, the same cells would give −1.32 J/m², or less if those elements reacted in turn"]}, "run_times": ["structure search with the learned potential PET-MAD, 3 runs (65 to 168 atoms): 407 to 771 s each on 16 vCPUs (AMD EPYC).", "r²SCAN relaxation in our DFT code (89 atoms): 120 s on 16 vCPUs (AMD EPYC).", "r²SCAN single point in our DFT code (89 atoms): 162 s on 16 vCPUs (AMD EPYC)."]}